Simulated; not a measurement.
{"material": "amorphous SiO₂/largely crystalline HfO₂ with an oxide layer of 50% Mg and 50% W", "family": "dipole layers between amorphous silica and largely crystalline hafnia", "design": {"dopant": "Mg", "codopant": "W", "share": 50}, "added_cations_1e14_per_cm2": {"Mg": 3.63, "W": 3.63}, "method": "Learned potentials made this structure. NEP89 quenched the two films, and PET-MAD relaxed them, and then, with every mass set to 25 u, melted the middle of the stack at 5000 K, held it at 3200 K for 4.5 ps, cooled it to 1400 K in 9 ps and then to 100 K, and relaxed it. r²SCAN at 500 eV (PAW, Γ point, dipole correction) then relaxed it for up to 12 steps, towards 0.12 eV/Å. Atoms tagged 0 stayed where the potentials put them, and those tagged 2 moved as one body. The undoped stacks' and crystalline oxides' values were calculated beforehand in the DFT code, with the same PAW files. A threshold shift is the vacuum step of a blank, which is the same stack with a layer of HfO₂, less this stack's.", "check_against_measurements": "This method missed its check: for six elements, differences between mean shifts were 0.32 V off, where 0.25 was allowed and predicting no change gives 0.44. That supports a large change's direction, and not its size. The other quantities are unchecked. No measured shift was compared for W.", "limits": "There is no silicon channel, gate metal or fixed charge, and the layer was put at the interface by hand. The potentials have no explicit long-range electrostatics. PET-MAD's energies favour large dipoles more than r²SCAN's do, so it probably exaggerates differences between layers. The slab's free faces can set its gap. The melt's height is fixed by an assumed volume for each oxide, which the added thickness mostly repeats.", "note": "This is one small glass. Its step scatters from glass to glass by 0.6 to 1.2 V, depending on the layer, so only the mean of many is a prediction. A state's shares are as the DFT code divides it among the atoms, and another division would give other shares.", "zero_of_the_shifts": "The blank only adds HfO₂ to HfO₂, which should shift nothing, yet its vacuum step lies 0.26 ± 0.05 V from that of the stack with no layer, for an unknown cause. So the zero of these shifts is unsure by about that much, and those from the blank were mostly more negative than the measured ones. This layer's mean shift is negative from the blank and positive from the stack with no layer, so the calculation doesn't show which way it moves a threshold.", "threshold_shift_of_all_cells_V": {"mean": -0.218, "standard_error": 0.084, "cells": 128, "mean_from_the_stack_with_no_layer": 0.047}, "r2SCAN": {"vacuum_step_hafnia_less_silica_eV": -1.381, "slab_gap_eV": 3.123, "highest_filled_state_shares": {"O": 0.94, "Si": 0.04, "Hf": 0.0, "W": 0.0, "Mg": 0.02}, "lowest_empty_state_shares": {"O": 0.38, "Si": 0.01, "Hf": 0.03, "W": 0.58, "Mg": 0.0}, "threshold_shift_V": -0.322, "largest_force_left_eV_per_angstrom": 0.097, "dopants": {"Mg": {"effective_coordination_number": 4.03, "oxygen_bond_angstrom": 2.033, "share_of_its_oxygens_on_Si": 0.35, "share_of_its_oxygens_on_Hf": 0.29}, "W": {"effective_coordination_number": 4.07, "oxygen_bond_angstrom": 1.815, "share_of_its_oxygens_on_Si": 0.06, "share_of_its_oxygens_on_Hf": 0.41}}, "Si_O_Si_bridges": 46, "oxygens_on_one_Si": 4, "O_O_bonds": 0}, "structure_from_the_learned_potentials": {"cell_angstrom": [10.5, 10.5, 29.0], "elements": "O O O O O Si Si Si Si O Si Si O O O O O O O O Si Si O O Si Si O O O O Si O O Si Si O O Si O O Si Si Si Si O Si O O O O O O Si Si O O O Si O O O O O Si O O O O O Si O O Hf O Hf Hf Hf Hf O O O O O O O O O O O Hf O O O O O O O O O O O O O O Hf Hf Hf O O O O O Hf Hf Hf O O O O O Hf Hf Hf Hf Hf Hf O Hf O Hf Hf O O O O O Hf Hf O O Hf O O O W O O O O Mg W O O O Mg O O O O W W O O O Mg O Mg O", "tags": "011010011110010011100101011000111100001111111011100001110000000000111001221111211121211221222121121212211212212121211212122122221122111121222112111111111111111111111111", "positions_angstrom": [[1.5, 6.109, 8.454], [0.527, 0.677, 13.248], [9.726, 8.983, 12.17], [9.453, 1.032, 5.127], [7.267, 0.615, 14.145], [4.208, 8.184, 6.132], [9.647, 2.476, 5.922], [8.438, 5.458, 12.101], [10.397, 7.656, 11.534], [3.598, 9.615, 10.425], [7.335, 4.175, 9.489], [3.072, 6.487, 8.32], [7.533, 4.379, 7.823], [5.823, 4.674, 9.872], [8.498, 3.562, 5.508], [2.8, 2.696, 7.446], [2.28, 1.726, 9.723], [1.34, 2.952, 12.121], [1.614, 7.909, 11.469], [9.347, 2.106, 7.485], [7.524, 4.675, 6.237], [1.772, 1.762, 13.269], [7.769, 8.031, 7.566], [3.705, 6.344, 9.832], [6.704, 9.218, 7.595], [0.484, 7.38, 8.674], [7.117, 6.468, 12.374], [3.265, 4.152, 5.362], [8.193, 6.123, 5.852], [9.105, 8.671, 5.326], [2.582, 2.501, 11.13], [3.51, 3.764, 10.708], [8.896, 0.41, 9.603], [7.775, 1.126, 10.586], [9.963, 10.041, 5.638], [0.976, 9.902, 5.119], [5.645, 8.907, 6.41], [2.952, 1.328, 8.31], [6.243, 0.45, 10.635], [3.092, 1.404, 12.254], [5.718, 6.327, 13.15], [1.982, 9.231, 10.438], [10.181, 0.048, 12.017], [4.435, 5.081, 10.576], [9.829, 6.354, 12.268], [2.338, 2.895, 5.889], [8.795, 0.948, 11.865], [1.486, 8.644, 8.998], [4.567, 5.67, 12.117], [3.351, 7.867, 7.485], [0.69, 3.065, 5.757], [9.98, 10.101, 7.26], [4.397, 5.188, 6.0], [5.021, 10.247, 9.739], [5.818, 9.069, 8.967], [4.162, 5.196, 17.874], [5.934, 4.643, 5.797], [2.359, 10.478, 5.734], [3.961, 5.355, 7.568], [3.424, 9.337, 5.312], [2.252, 0.192, 7.366], [2.692, 1.472, 5.139], [4.458, 0.77, 8.574], [8.807, 7.499, 6.459], [10.143, 7.243, 7.322], [4.354, 6.725, 5.385], [10.016, 7.388, 9.964], [8.314, 5.004, 10.5], [7.52, 2.608, 9.944], [9.003, 0.622, 8.042], [7.481, 0.161, 7.612], [0.895, 10.36, 10.873], [3.93, 4.996, 23.452], [5.08, 3.245, 23.877], [8.209, 8.441, 19.706], [5.544, 3.21, 18.375], [0.366, 6.647, 18.505], [0.268, 10.301, 18.413], [10.33, 3.254, 23.881], [1.487, 10.405, 20.144], [4.46, 8.556, 18.314], [1.554, 3.215, 20.253], [2.638, 3.252, 23.828], [1.546, 4.894, 18.32], [5.401, 4.996, 22.063], [9.577, 4.918, 18.225], [9.571, 8.353, 17.967], [5.4, 8.498, 22.061], [10.327, 10.253, 23.876], [5.463, 10.323, 18.468], [7.885, 10.252, 23.827], [7.927, 8.501, 21.869], [5.402, 1.499, 22.058], [4.186, 1.428, 18.041], [2.636, 10.249, 23.824], [9.624, 1.592, 18.286], [9.906, 8.422, 15.296], [2.68, 1.504, 21.869], [7.664, 2.691, 15.911], [2.678, 8.503, 21.864], [1.647, 8.048, 14.015], [5.078, 10.248, 23.874], [5.075, 6.746, 23.876], [6.777, 3.213, 20.164], [5.544, 6.793, 18.506], [1.266, 10.254, 22.351], [2.904, 1.521, 19.73], [7.929, 5.0, 21.872], [10.326, 6.75, 23.877], [7.037, 8.312, 18.001], [7.884, 6.754, 23.827], [6.792, 6.791, 20.185], [6.519, 3.248, 22.351], [8.176, 1.489, 19.75], [1.269, 3.254, 22.353], [4.037, 10.325, 20.007], [9.324, 6.742, 19.941], [7.93, 1.504, 21.87], [6.766, 10.196, 20.107], [7.888, 3.252, 23.828], [2.925, 5.018, 19.743], [3.928, 8.497, 23.45], [9.179, 8.501, 23.455], [8.152, 4.984, 19.738], [6.515, 6.748, 22.352], [9.182, 5.0, 23.456], [2.634, 6.753, 23.82], [3.934, 1.498, 23.452], [1.552, 6.688, 20.204], [0.218, 3.273, 18.699], [6.517, 10.249, 22.351], [0.15, 8.503, 22.065], [4.086, 3.308, 19.784], [9.295, 3.26, 20.136], [9.286, 10.166, 19.855], [1.534, 8.538, 18.446], [9.182, 1.503, 23.456], [2.986, 8.532, 19.783], [0.152, 1.507, 22.065], [2.679, 4.998, 21.867], [1.264, 6.752, 22.348], [3.194, 5.444, 14.917], [5.067, 3.493, 16.293], [0.15, 5.002, 22.063], [7.282, 0.914, 15.816], [8.516, 10.335, 16.559], [7.111, 8.512, 15.144], [5.911, 5.262, 14.441], [5.687, 0.0, 16.341], [3.008, 7.079, 13.036], [1.494, 8.466, 15.727], [8.417, 4.357, 13.221], [8.326, 6.311, 16.098], [5.286, 6.85, 16.396], [5.152, 8.653, 15.366], [4.846, 7.6, 13.637], [6.778, 1.542, 18.229], [1.162, 6.903, 16.55], [1.013, 10.177, 16.417], [4.585, 5.21, 15.915], [8.429, 8.083, 16.222], [6.685, 4.972, 18.289], [1.593, 1.632, 18.137], [2.209, 2.027, 14.759], [7.816, 4.479, 15.021], [4.075, 6.71, 19.952], [2.496, 1.146, 16.405], [3.23, 8.899, 15.89]]}, "structure_after_r2SCAN": {"cell_angstrom": [10.5, 10.5, 29.0], "elements": "O O O O O Si Si Si Si O Si Si O O O O O O O O Si Si O O Si Si O O O O Si O O Si Si O O Si O O Si Si Si Si O Si O O O O O O Si Si O O O Si O O O O O Si O O O O O Si O O Hf O Hf Hf Hf Hf O O O O O O O O O O O Hf O O O O O O O O O O O O O O Hf Hf Hf O O O O O Hf Hf Hf O O O O O Hf Hf Hf Hf Hf Hf O Hf O Hf Hf O O O O O Hf Hf O O Hf O O O W O O O O Mg W O O O Mg O O O O W W O O O Mg O Mg O", "tags": "011010011110010011100101011000111100001111111011100001110000000000111001221111211121211221222121121212211212212121211212122122221122111121222112111111111111111111111111", "positions_angstrom": [[1.5, 6.109, 8.454], [0.508, 0.72, 13.204], [9.688, 9.016, 12.123], [9.453, 1.032, 5.127], [6.914, 0.89, 13.924], [4.208, 8.184, 6.132], [9.647, 2.476, 5.922], [8.356, 5.543, 12.039], [10.352, 7.685, 11.491], [3.582, 9.628, 10.417], [7.308, 4.176, 9.469], [3.072, 6.487, 8.32], [7.533, 4.379, 7.823], [5.781, 4.639, 9.802], [8.498, 3.562, 5.508], [2.8, 2.696, 7.446], [2.25, 1.706, 9.704], [1.236, 2.988, 11.986], [1.57, 7.892, 11.409], [9.347, 2.106, 7.485], [7.524, 4.675, 6.237], [1.681, 1.877, 13.192], [7.769, 8.031, 7.566], [3.708, 6.376, 9.818], [6.704, 9.218, 7.595], [0.486, 7.384, 8.665], [7.065, 6.606, 12.269], [3.265, 4.152, 5.362], [8.193, 6.123, 5.852], [9.105, 8.671, 5.326], [2.531, 2.542, 11.068], [3.443, 3.797, 10.62], [8.888, 0.43, 9.605], [7.755, 1.14, 10.586], [9.963, 10.041, 5.638], [0.976, 9.902, 5.119], [5.645, 8.907, 6.41], [2.952, 1.328, 8.31], [6.232, 0.454, 10.629], [3.045, 1.511, 12.248], [5.638, 6.465, 12.995], [1.97, 9.229, 10.415], [10.164, 0.071, 11.982], [4.415, 5.078, 10.518], [9.769, 6.394, 12.229], [2.338, 2.895, 5.889], [8.774, 0.971, 11.866], [1.482, 8.652, 8.972], [4.574, 5.63, 12.046], [3.351, 7.867, 7.485], [0.69, 3.065, 5.757], [9.98, 10.101, 7.26], [4.397, 5.188, 6.0], [5.014, 10.244, 9.737], [5.815, 9.07, 8.965], [3.925, 5.306, 17.631], [5.934, 4.643, 5.797], [2.359, 10.478, 5.734], [3.961, 5.355, 7.568], [3.424, 9.337, 5.312], [2.252, 0.192, 7.366], [2.692, 1.472, 5.139], [4.458, 0.77, 8.574], [8.807, 7.499, 6.459], [10.143, 7.243, 7.322], [4.354, 6.725, 5.385], [9.982, 7.42, 9.924], [8.259, 5.056, 10.454], [7.508, 2.62, 9.944], [9.003, 0.622, 8.042], [7.481, 0.161, 7.612], [0.89, 10.359, 10.858], [3.626, 5.17, 23.158], [4.776, 3.419, 23.583], [7.93, 8.619, 19.424], [5.241, 3.402, 18.129], [0.082, 6.794, 18.193], [-0.026, 10.491, 18.128], [10.026, 3.429, 23.587], [1.187, 10.555, 19.858], [4.215, 8.73, 18.087], [1.246, 3.392, 19.967], [2.334, 3.426, 23.534], [1.271, 5.05, 18.023], [5.097, 5.17, 21.769], [9.297, 5.086, 17.935], [9.325, 8.568, 17.718], [5.096, 8.672, 21.766], [10.023, 10.428, 23.582], [5.163, 10.51, 18.216], [7.581, 10.426, 23.532], [7.623, 8.676, 21.575], [5.097, 1.673, 21.764], [3.885, 1.611, 17.773], [2.332, 10.423, 23.529], [9.327, 1.763, 18.002], [9.685, 8.61, 15.072], [2.376, 1.678, 21.574], [7.441, 2.882, 15.751], [2.374, 8.677, 21.57], [1.491, 8.22, 13.874], [4.774, 10.422, 23.579], [4.771, 6.92, 23.582], [6.478, 3.394, 19.872], [5.254, 6.958, 18.248], [0.962, 10.428, 22.056], [2.6, 1.7, 19.465], [7.625, 5.174, 21.577], [10.022, 6.925, 23.583], [6.788, 8.455, 17.711], [7.58, 6.929, 23.532], [6.504, 6.964, 19.902], [6.215, 3.422, 22.057], [7.887, 1.661, 19.461], [0.965, 3.429, 22.058], [3.736, 10.513, 19.736], [9.036, 6.915, 19.64], [7.626, 1.678, 21.576], [6.475, 10.37, 19.824], [7.584, 3.426, 23.534], [2.635, 5.185, 19.455], [3.624, 8.671, 23.155], [8.874, 8.675, 23.16], [7.872, 5.164, 19.443], [6.211, 6.922, 22.058], [8.878, 5.175, 23.161], [2.33, 6.927, 23.525], [3.63, 1.672, 23.158], [1.254, 6.886, 19.886], [-0.072, 3.438, 18.41], [6.213, 10.424, 22.057], [-0.154, 8.677, 21.77], [3.786, 3.472, 19.538], [8.999, 3.434, 19.84], [8.991, 10.353, 19.579], [1.318, 8.74, 18.074], [8.878, 1.678, 23.161], [2.696, 8.705, 19.491], [-0.152, 1.681, 21.771], [2.375, 5.172, 21.572], [0.96, 6.926, 22.054], [3.02, 5.583, 14.56], [4.797, 3.633, 16.027], [-0.154, 5.176, 21.768], [6.992, 1.132, 15.604], [8.231, 10.51, 16.28], [6.872, 8.654, 14.867], [5.806, 5.449, 14.335], [5.407, 0.17, 16.105], [2.841, 7.093, 12.993], [1.28, 8.666, 15.566], [8.281, 4.453, 13.162], [8.149, 6.508, 15.91], [4.934, 7.024, 16.162], [4.914, 8.847, 15.102], [4.701, 7.72, 13.401], [6.485, 1.712, 17.95], [0.929, 7.046, 16.288], [0.742, 10.389, 16.159], [4.37, 5.348, 15.634], [8.191, 8.288, 15.969], [6.426, 5.144, 17.986], [1.302, 1.805, 17.88], [2.064, 2.274, 14.663], [7.702, 4.681, 14.952], [3.776, 6.872, 19.674], [2.338, 1.281, 16.235], [3.013, 9.15, 15.714]]}, "run_times": ["melt and quench of 2 cells with the learned potential PET-MAD, 64 runs (168 atoms): 2,163 to 6,279 s each on 4 vCPUs (AMD EPYC, Intel Xeon).", "r²SCAN relaxation, 128 runs (168 atoms): 108 to 1,215 s each on 16 vCPUs (AMD EPYC, Intel Xeon).", "HSE06 single point, 4 runs (168 atoms): 489 to 774 s each on 16 vCPUs (AMD EPYC)."]}